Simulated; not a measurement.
{"formula": "Y2MgTe4", "space_group": "Fd-3m", "property": "effective masses", "method": {"name": "r²SCAN+rVV10 without spin–orbit coupling or phonons, as the bare bands' conductivity masses, averaged over each edge's carriers at 300 K", "program": "The DFT code and BoltzTraP2 26.3.1", "known_error": "In our tests against HSE06 with spin–orbit coupling, r²SCAN's mean masses were 8% off for the electrons of 12 semiconductors and 13% off for the holes of nine, which were mostly too light."}, "notes": ["The distance to the next band is the least at one k-point, among the states within 0.1 eV of the edge.", "Spin–orbit coupling on its heavy atoms can change the masses markedly.", "Spin–orbit coupling splits a degenerate valence top, and in our tests on nine cubic crystals made the holes' density-of-states mass 1.8 times lighter.", "The remaining notes are on the crystal's structure and ground state.", "Without spin–orbit coupling, a narrow gap in r²SCAN+rVV10 of a compound of Sb, Te, Hg or Tl can be too wide as well as too narrow.", "With spin–orbit coupling a gap in r²SCAN+rVV10 is usually too narrow, so it needn't be nearer the real one than the gap without."], "values": {"electron_mass_mₑ": 0.35, "electron_density_of_states_mass_mₑ": 0.33, "effective_density_of_conduction_states_at_300_K_per_cm3": 4.8e+18, "conduction_bottom_at": "Γ", "distance_to_the_next_conduction_band_eV": 0.59, "hole_mass_mₑ": 0.69, "hole_density_of_states_mass_mₑ": 1.6, "effective_density_of_valence_states_at_300_K_per_cm3": 4.9e+19, "valence_top_at": "Γ", "distance_to_the_next_valence_band_eV": 0.0}, "structure": {"origin_choice": 2, "cell": {"a": 12.484}, "sites": [["Y", "16c", 0, 0, 0], ["Mg", "8b", 0.375, 0.375, 0.375], ["Te", "32e", 0.246, 0.246, 0.246]], "relaxed_in": "r²SCAN+rVV10", "starting_structure": "a calculated one, made by putting other elements into a structure from the Materials Project or the Crystallography Open Database and relaxing it with the learned potential PET-OMat"}, "ground_state": {"method": "r²SCAN+rVV10", "program": "dft", "energy_above_hull_meV_per_atom": 12, "magnetic_order": "none"}, "notes_on_the_results": {"notes": ["Three bands meet at the valence top."]}, "run_times": {"this_property": ["r²SCAN+rVV10 single point with band energies (14 atoms, 3×3×3 k-mesh, bands at 10 k-points): 9 s on 4 vCPUs (AMD EPYC).", "r²SCAN+rVV10 single point with band energies, 5 runs (14 atoms, 3×3×3 k-mesh): from 12 s (bands at 51 k-points) to 30 s (bands at 320 k-points) on 16 vCPUs (AMD EPYC), summing to 91 s.", "BoltzTraP2, band interpolation and Boltzmann transport (14 atoms, 4 bands, 156 irreducible k-points): 3 s on 4 vCPUs (Intel Xeon).", "Together these used 25 vCPU-minutes."]}}